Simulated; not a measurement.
{"formula": "Ca2NiIrN2", "space_group": "Pmmm", "property": "relaxed structure and formation energy", "method": {"name": "r²SCAN", "program": "dft", "known_error": "On compounds other than oxides and halides in our tests, it missed measured formation enthalpies by 0.06 eV per atom and volumes by 1.6% on average. Its competing phases and elements may have used any of our builds. Put on one zero, their energies agreed within 0.13 meV per atom in nine of ten, but about one magnetic run in fifty ended in another state."}, "notes": ["A learned potential took the relaxation's first steps, and DFT finished it. No distortion of lower symmetry was looked for, except any that an order of spins or orbitals brings, so the crystal may be unstable against one.", "The values with spin–orbit coupling rest on a further run, with no atom moved and the spins started along c. All the others leave it out.", "The hull is built from a list of measured and predicted phases of these elements, in the same method. Most of those were relaxed by a learned potential and then loosely by DFT, which in a few left the potential's cell as it was.", "In our tests the cohesive energies of 22 transition metals missed by 0.4 eV per atom on average, and a compound carries its elements' errors in proportion.", "The states at the Fermi level are averaged over about 0.1 eV.", "A label such as N1 counts that element's sites, in the structure's order."], "caution": "Some of these results are doubtful; see the notes after them.", "values": {"formation_energy_eV_per_atom": -0.753, "energy_above_hull_meV_per_atom": 28, "cohesive_energy_eV_per_atom": 5.01, "band_gap_eV": 0.0, "states_at_fermi_level_per_eV_per_atom": 0.38, "unenhanced_sommerfeld_coefficient_mJ_per_K2_per_mol_of_atoms": 0.9, "density_g_per_cm3": 6.37, "volume_Å3_per_atom": 15.6, "magnetic_order": "antiferromagnetic", "kind_of_order_is_decided_in_this_method": false, "net_moment_μB_per_formula_unit": 0.0, "formation_energy_with_spin_orbit_eV_per_atom": -0.746, "band_gap_with_spin_orbit_eV": 0.0, "states_at_fermi_level_with_spin_orbit_per_eV_per_atom": 0.39, "dimensions_of_bonding": 3, "is_polar": false, "nearest_neighbours_Å": {"Ni–N": 1.76, "Ir–N": 1.86, "Ca–N": 2.54}, "neighbours": {"Ca": "4 N (2 at 2.54 and 2 at 2.55 Å), 4 Ni at 3.10 Å and 4 Ir at 3.15 Å", "Ni": "2 N at 1.76 Å (180° apart) and 8 Ca at 3.10 Å", "Ir": "2 N at 1.86 Å (180° apart) and 8 Ca at 3.15 Å", "N1": "2 Ir at 1.86 Å (180° apart) and 4 Ca at 2.54 Å [NIr₂Ca₄ octahedron]", "N2": "2 Ni at 1.76 Å (180° apart) and 4 Ca at 2.55 Å [NNi₂Ca₄ octahedron, angles 87 to 93°]"}, "shortest_distances_of_other_pairs_Å": {"Ca–Ca": 3.49, "Ni–Ni": 3.52, "Ir–Ir": 3.52, "Ni–Ir": 3.58}, "lowest_mixture_of_other_formulas": [{"formula": "CaIrN", "space_group": "P4_2/mmc", "share_of_atoms": 0.5, "formation_energy_eV_per_atom": -0.755, "structure_is_from": "OQMD"}, {"formula": "CaNiN", "space_group": "P4_2/mmc", "share_of_atoms": 0.5, "formation_energy_eV_per_atom": -0.76, "structure_is_from": "the Materials Project"}], "energy_above_that_mixture_meV_per_atom": 5}, "structure": {"cell": {"a": 3.523, "b": 3.712, "c": 7.156}, "sites": [["Ca", "2q", 0, 0, 0.244], ["Ni", "1f", 0.5, 0.5, 0], ["Ir", "1h", 0.5, 0.5, 0.5], ["N", "1d", 0.5, 0, 0.5], ["N", "1e", 0, 0.5, 0]], "relaxed_in": "r²SCAN", "before_relaxation": {"source": "a calculated one from the Open Quantum Materials Database", "space_group": "Pmmm", "cell": {"a": 3.553, "b": 3.739, "c": 7.141}, "sites": [["Ca", "2q", 0, 0, 0.2441], ["Ni", "1f", 0.5, 0.5, 0], ["Ir", "1h", 0.5, 0.5, 0.5], ["N", "1d", 0.5, 0, 0.5], ["N", "1e", 0, 0.5, 0]]}}, "notes_on_the_results": {"notes": ["Through its 4 N, Ca shares edges with 2 Ca, and corners with 8 Ca (Ca–N–Ca 88 to 180°). That count leaves out Ni and Ir.", "The formation energy is relative to fcc Ca, ferromagnetic fcc Ni, fcc Ir and N₂ molecules.", "The crystal lies 28 meV per atom above another structure of this formula, one from our own calculations in space group P4_2/mnm. That structure has a formation energy of −0.781 eV per atom and 15.6 Å³ per atom, and is listed with 12 atoms in its primitive cell. On its own mesh of k-points, that structure's gap is zero in r²SCAN.", "The magnetic order is undecided, since the lowest states are too close to rank with confidence. Only some starts reach its moments, and DFT often gives such a metal moments that the real one lacks, so this one's may not be real."]}, "run_times": {"relaxation_and_ground_state": ["The learned potential PET-OMat, first guess at the structure, which DFT may not use (6 atoms): 9 s on 4 vCPUs (AMD EPYC).", "r²SCAN single point, 24 runs: from 7 s (6 atoms, 100 k-points, spin-polarised) to 72 s (12 atoms, 200 k-points, spin-polarised, light settings) on 4 vCPUs (AMD EPYC), summing to 9.0 min.", "r²SCAN single point, 3 runs (spin-polarised): from 22 s (24 atoms, 96 k-points, light settings) to 28 s (12 atoms, 448 k-points) on 16 vCPUs (AMD EPYC), summing to 76 s.", "r²SCAN relaxation, 5 runs: from 12 s (6 atoms, 900 k-points, 5 steps) to 36 s (12 atoms, 448 k-points, spin-polarised, 4 steps) on 16 vCPUs (AMD EPYC), summing to 90 s.", "r²SCAN single point with band energies (12 atoms, 448 k-points, bands at 240 k-points, spin-polarised): 30 s on 16 vCPUs (AMD EPYC).", "r²SCAN single point with density of states (12 atoms, 98 k-points, 784-point k-mesh for the density of states, spin-polarised): 28 s on 16 vCPUs (AMD EPYC).", "r²SCAN+SOC single point with density of states (12 atoms, 98 k-points, 784-point k-mesh for the density of states): 61 s on 16 vCPUs (AMD EPYC).", "Together these used 1.9 vCPU-hours."]}}